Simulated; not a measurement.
{"formula": "CsK2IrO4", "space_group": "I4/mmm", "property": "magnetic ground state among collinear orders", "method": {"name": "r²SCAN", "program": "The DFT code, and the DFT code for spin–orbit coupling, in r²SCAN's locally collinear form", "known_error": "On insulators without a U in our tests, it told rightly whether a magnet has a net moment or is an antiferromagnet in 124 of 135, missed measured ordered moments by 0.4 μB on average, and gave an order to 9 of 22 that really have none. Its competing phases and elements may have used any of our builds. Put on one zero, their energies agreed within 0.13 meV per atom in nine of ten, but about one magnetic run in fifty ended in another state."}, "notes": ["The moments are spins alone, and a site's is that within a sphere whose radius is about 0.4 of its atom's shortest bond. That holds only a third to three quarters of a 4d or 5d ion's spin.", "The values with spin–orbit coupling rest on a further run, with no atom moved and the spins started along c. All the others leave it out.", "The magnetic orders were compared without spin–orbit coupling, which is strong on Ir, and can change which is lowest."], "caution": "Some of these results are doubtful; see the notes after them.", "values": {"magnetic_order": "antiferromagnetic", "kind_of_order_is_decided_in_this_method": true, "net_moment_μB_per_formula_unit": 0.0, "site_moments_μB": {"Ir": [0.67, -0.67], "O": [0.21, -0.21]}, "with_spin_orbit": {"sizes_of_spin_moments_μB": {"Ir": 0.6, "O": 0.2}}, "without_it_on_the_same_k_points": {"sizes_of_spin_moments_μB": {"Ir": 0.67, "O": 0.21}}, "list_of_orders": [{"order": "the ground state's order (spins opposed in all of the Ir–Ir pairs at 5.91 Å, none at 6.63 Å and none at 7.19 Å)", "energy_meV_per_magnetic_atom": -2.3}, {"order": "spins opposed in half of the Ir–Ir pairs at 5.91 Å, half at 6.63 Å and all at 7.19 Å", "energy_meV_per_magnetic_atom": -2.1}, {"order": "spins opposed in half of the Ir–Ir pairs at 5.91 Å, all at 6.63 Å and all at 7.19 Å", "energy_meV_per_magnetic_atom": -1.6}, {"order": "spins opposed in half of the Ir–Ir pairs at 5.91 Å, none at 6.63 Å and all at 7.19 Å", "energy_meV_per_magnetic_atom": -1.5}, {"order": "parallel spins", "energy_meV_per_magnetic_atom": 0}]}, "structure": {"cell": {"a": 6.635, "c": 7.189}, "sites": [["Cs", "2a", 0, 0, 0], ["K", "4d", 0, 0.5, 0.25], ["Ir", "2b", 0, 0, 0.5], ["O", "8h", 0.3029, 0.3029, 0]], "relaxed_in": "r²SCAN", "starting_structure": "a calculated one from the Alexandria database"}, "ground_state": {"method": "r²SCAN", "program": "The DFT code, and the DFT code for spin–orbit coupling, in r²SCAN's locally collinear form", "energy_above_hull_meV_per_atom": 55}, "notes_on_the_results": {"notes": ["By their coarse meshes of k-points, the list's energies can be several meV off.", "Spins are opposed in all of the Ir–Ir pairs at 5.91 Å and in none at 6.63 Å. The spins form alternating (001) layers, 3.6 Å apart.", "This is the lowest state found from seven collinear starts. The list's distances and energies, per Ir, are from rougher runs with fewer k-points, on the structure relaxed from parallel spins. With the full k-points, and relaxed only where that promised a gain, this state lies 2.3 meV per Ir below parallel spins. Relaxing this order promised next to no gain, so its structure is the one to which the parallel start relaxed. The list leaves out further states, from −1.3 up.", "Without a U, the gap in r²SCAN of a compound with moments on an open d shell can be several times too narrow.", "The two runs' gaps are 0.40 eV with the coupling and 0.46 eV without it, and the gap that is given adds that change to the ground state's own.", "With spin–orbit coupling, Ir's spin density can point many ways within each atom, and r²SCAN has no unique form for that. The run with it takes the locally collinear form, which follows the spin's direction at each point. The gap and Ir's spin can depend strongly on that choice, and on the code. The projected form, which is the DFT code's default and takes only the spin along one axis, tends to give narrower gaps, and the multicollinear form wider ones. None is known to be the most accurate.", "The integral of the spin density's size, whatever its direction, is 2.13 μB per formula unit with the coupling and 2.20 without it."]}}